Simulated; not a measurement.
{"formula": "BaNiCuSi", "space_group": "P-6m2", "property": "plasma frequency and Fermi velocity", "method": {"name": "r²SCAN", "program": "The DFT code and BoltzTraP2 26.3.1", "known_error": "In our tests on 28 metals, its plasma frequencies missed the measured ones by 13% in the median and were mostly too high, most of all in the magnets Fe and FeSn, at 1.7 and 2.6 times the measured."}, "notes": ["BoltzTraP2 interpolated the bands from 120 irreducible k-points. The sums over the Fermi surface are at 300 K, without spin–orbit coupling. The plasma frequency is Drude's, unscreened. All electrons are taken to have one mean free path λ, which isn't calculated. Correlations that make electrons heavier are left out."], "values": {"plasma_frequency_eV": 4.63, "rms_fermi_velocity_1e5_m_per_s": 5.53, "resistivity_times_mean_free_path_1e-16_ohm_m2": 14.6, "lowest_plasma_frequency_eV": 1.68, "highest_plasma_frequency_eV": 5.54, "resistivity_times_mean_free_path_along_best_axis_1e-16_ohm_m2": 10.4, "resistivity_times_mean_free_path_along_worst_axis_1e-16_ohm_m2": 82.6}, "structure": {"cell": {"a": 4.097, "c": 11.249}, "sites": [["Ba", "1a", 0, 0, 0], ["Ba", "1d", "1/3", "2/3", 0.5], ["Ni", "2g", 0, 0, 0.2754], ["Cu", "2h", "1/3", "2/3", 0.2187], ["Si", "2i", "2/3", "1/3", 0.2565]], "relaxed_in": "r²SCAN", "starting_structure": "a calculated one from the Open Quantum Materials Database"}, "ground_state": {"method": "r²SCAN", "program": "dft", "energy_above_hull_meV_per_atom": 38, "magnetic_order": "none"}, "notes_on_the_results": {"notes": ["The plasma frequency is 5.54 eV in the ab plane and 1.68 along c, with a root mean square of 4.63. On their own k-mesh, these sums have 0.55 states per eV and atom at the Fermi level.", "The resistivity times λ is 10.4 × 10⁻¹⁶ Ω m² in the ab plane and 82.6 along c, with a harmonic mean of 14.6."]}, "run_times": {"this_property": ["r²SCAN single point with band energies, 2 runs (8 atoms, 400 k-points): 33 s (bands at 48 k-points) and 50 s (bands at 120 k-points) on 4 vCPUs (Intel Xeon).", "r²SCAN single point with band energies (8 atoms, 400 k-points, bands at 320 k-points): 24 s on 16 vCPUs (Intel Xeon).", "BoltzTraP2, band interpolation and Boltzmann transport, 2 runs (8 atoms, 5 bands): 7 s (48 irreducible k-points) and 8 s (120 irreducible k-points) on 4 vCPUs (AMD EPYC).", "Together these used 13 vCPU-minutes."]}}